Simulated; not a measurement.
{"step": "AlH3(N(CH3)3)* → AlH2(N(CH3)3)* + H*", "covered_by": "F*, 10 in the cell, or 9.8 a nm²", "face": "IrAl(110)", "about": "Part of a network of reactions for the thermal atomic layer deposition of IrAl on itself. The slab was cut from the crystal at rev-vdW-DF2's lattice (a = 3.006 Å), and is 6.5 Å thick, with its lowest 50% of atoms held and Al and Ir outermost. In rev-vdW-DF2 it had the lowest surface energy, by only 1 to 3%, of 8 endings of 5 low-index faces that aren't polar, each in its smallest cell, at chemical potentials midway between those of the film's equilibria with its two neighbouring solids. In rev-vdW-DF2's tests of this slab with Cl, CO and an adatom, a finer k-mesh than the energies' moved an energy of adsorption by up to 0.04 eV (2.2%), a wider cell (where the site was the same) by 0.02 eV (1.0%), and more held layers by 0.08 eV (4.1%), where the percentages are of those energies' mean size.", "method": "Plane-wave PAW DFT in our DFT code. rev-vdW-DF2 made the structures and vibrations, from starts that learned potentials proposed, and r²SCAN+rVV10, optB88-vdW and RPBE are single points on those structures. optB88-vdW is close kin to rev-vdW-DF2, so their agreement shows little. RPBE has no dispersion, so it binds large fragments too weakly, to the slab and to each other. A star marks what is adsorbed. Energies are electronic, with no zero-point energy unless they say so. PET-MAD ran with D3 dispersion. The slab is Al32Ir32, with its lowest 32 atoms held, in a cell of 1.02 nm² by 25 Å, with a dipole correction. Its k-mesh is 2×2 shifted for structures and 3×3 for energies, which are extrapolated from a Gaussian smearing of 0.2 eV. Each energy had a search for lower electronic states. rev-vdW-DF2's also tested for a magnet, and the other methods have spin only where it found one. In a bond or a structure the slab's atoms are marked (s) and the layer's (l), and z is from the slab's highest atom under the layer alone. Atoms count as bonded within 1.22 times the sum of their covalent radii plus 0.1 Å, and hollows of different stacking aren't told apart. Wavenumbers are with the slab held still, so by the reduced mass the stretch of a bond to one of its atoms is too low, by up to about half where that atom is much the lighter. The layer is held still too, so the stretch of a heavy atom's bond to one of its light atoms can be several times too low. The layer's copies are spectators, and whatever the equation names is added to them. Every structure has that same count, which stay whole on the slab but are arranged anew, and its energy is taken against the layer alone, as its own search arranged it, which needn't be the lowest way. What is added can squeeze the spectators into the rest of a small cell, which can cost more than on a wide face at this coverage. Only a metal atom that is added, bare or in a complex, may bond to spectators, and not if one of its ligands is their like. Any other bond to one counts as another species, and so as another step. Whether such a layer would form, or last at a process's temperature, isn't tested here. Each reactant and product is at its lowest found, in a cell of its own with the whole layer. But AlH3(N(CH3)3)* was sought by landing the free molecule, so a lower form may lie behind a barrier. A path may pass through such a form, and the values still count from the given one.", "the_layer_alone_in_rev-vdW-DF2": {"copies_by_their_bonds": {"F to 1 Al": 4, "F to 2 Al and 1 Ir": 2, "F to 1 Al and 1 Ir": 2, "F to 2 Al": 2}, "it_rebuilds_the_face": "It moves atoms of the slab by up to about 1.5 Å."}, "search": "The learned potential PET-MAD began 18 scans and 40 guesses with the bonds half made, tried tops in 112 further arrangements of the spectators, and refined the lowest. DFT tried 3 of its lowest paths, and a lower one may exist. Moves between sites, of the spectators too, are taken to be faster than the step.", "known_errors": ["Against 15 barriers of small molecules on Ru, Rh, Ir and NiAl, derived from measurements (three are those of functionals that match molecular beams, one of them RPBE), the mean absolute error was 0.41 eV (46% of the mean size) in rev-vdW-DF2, 0.50 (55%) in r²SCAN+rVV10, 0.35 (39%) in optB88-vdW and 0.16 (18%) in RPBE. On average rev-vdW-DF2 put the 7 from the gas 0.56 eV (77%) too low, the 5 splittings on the surface 0.29 eV (31%) too low and the 3 recombinations 0.28 eV (22%) too high. In rev-vdW-DF2, 29 differences between them of over 0.2 eV (0.87 on average) were 58% off, and 86% had the right sign. So rev-vdW-DF2 missed our pass mark (0.2 eV and 25%, with differences under 50% off and 85% right in sign). RPBE met it. Trends between faces are barely tested. No measured case had a halogen, a precursor or a large ligand, or was on Mo or a silicide.", "In all 26 whole reactions that were checked against tabulated enthalpies (of metal halides, carbonyls and RuO₄), all four methods put the way from the gaseous precursor to the film too far uphill, by a mean 1.6 to 1.9 eV a molecule (47% to 57% of the mean size). Their spread doesn't show this error, and how it's shared among the steps is unknown.", "That check is of clean faces. Among spectators only two values were checked, water's binding among O on Ru and CO's barrier to burning among O on Rh (with 0.44 of a layer, against the measured 0.5), and the mean absolute error was 0.18 eV (20% of the mean size) in rev-vdW-DF2, 0.33 (37%) in r²SCAN+rVV10, 0.18 (21%) in optB88-vdW and 0.27 (30%) in RPBE. These are too few for a pass.", "A lower arrangement may exist. A fragment that is no step's reactant has seldom had such a start.", "Of 161 random states and tops on covered faces, a search twice as long from another seed found one lower by over 0.1 eV for 29 (18%), by 1.12 eV at most, and only a higher one for 25. It found one for 1 of the 2 that had none.", "In 14 random cases with no spin in the narrower cells, VASP's r²SCAN+rVV10 gave the saddles' heights over their two ends within 0.008 eV of this program's on average (1.0% of their mean size), and 0.04 eV at worst."], "outcome": "The top is a saddle that was converged on DFT's forces, with a negative curvature along its mode. DFT relaxations from its two sides gave the structures before and after it. Those could stop at 0.05 eV/Å, so either may be a shelf and no true minimum. DFT also followed that first stretch, and its top lies 0.20 eV lower in rev-vdW-DF2, though that is no converged saddle.", "top_above_the_reactants_eV": {"covered": {"r²SCAN+rVV10": 0.6, "optB88-vdW": 0.44, "RPBE": 0.39}}, "top_above_the_free_molecule_eV": {"covered": {"rev-vdW-DF2": -4.52, "r²SCAN+rVV10": -4.99, "optB88-vdW": -4.49, "RPBE": -3.38, "range": "1.61 eV, 37% of their mean size (0.50 eV without RPBE)", "signs": "agree"}, "clean": {"rev-vdW-DF2": -3.5, "r²SCAN+rVV10": -4.06, "optB88-vdW": -3.31, "RPBE": -2.6}}, "rise_of_the_top_from_the_clean_face_eV": {"r²SCAN+rVV10": -0.93, "optB88-vdW": -1.18, "RPBE": -0.78, "signs": "agree"}, "entrance": "PET-MAD pressed the molecule through the layer onto the slab and lifted it off in several ways, and DFT relaxed only the highest point of the lowest one or two, with the height of its centre held and springs that keep its bonds from stretching far, which can raise it. A point whose layer then moved by over 0.8 Å is passed over, so the easiest way in may be lower. It lay 3.5 Å from the slab, and at -0.56 eV against the free molecule in rev-vdW-DF2. So no clear barrier over the gas was seen, but the potential may hide one further in.", "rates": {"about": "By transition-state theory, at kT/h over the highest in free energy of the top and the two sides, with no tunnelling, diffusion or count of equivalent paths. Where two fragments meet, a constant is per site, and is to be multiplied by both coverages. The adsorbate's atoms vibrate harmonically on a rigid slab, with imaginary modes and those under 50 cm⁻¹ raised to that, which understates the entropy of what is loosely bound. They leave out the layer's own vibrations and the entropy of its arrangements. The products apart have no energy here, so no rise to them is counted.", "°C": [200, 300, 400], "forward": {"rev-vdW-DF2_zero_point_change_to_the_top_eV": -0.04, "rev-vdW-DF2_prefactor_over_the_top_at_300_°C_per_s": "7.5e+12", "log10_rate_constant_per_s": {"rev-vdW-DF2": [8.9, 9.6, 10.2], "r²SCAN+rVV10": [6.9, 8.0, 8.8], "optB88-vdW": [8.6, 9.4, 10.0], "RPBE": [9.1, 9.8, 10.3], "range": [2.2, 1.8, 1.5], "range_without_RPBE": [2.0, 1.6, 1.4]}}, "from_the_gas": {"about": "Of an ideal gas that is trapped at every collision, and then either leaves or takes this step, on 15 sites a nm². It assumes a free way to where the path begins, which may be a ready hole in the layer, so the real chance may be orders of magnitude lower.", "collisions_per_site_and_s_at_10_Pa": [8600.0, 7800.0, 7200.0], "log10_chance_per_collision_if_the_way_in_is_free": {"rev-vdW-DF2": [0.0, 0.0, 0.0], "r²SCAN+rVV10": [0.0, 0.0, 0.0], "optB88-vdW": [0.0, 0.0, 0.0], "RPBE": [0.0, 0.0, 0.0], "range": [0.0, 0.0, 0.0], "range_without_RPBE": [0.0, 0.0, 0.0]}}}, "in_rev-vdW-DF2": {"apart": {"AlH3(N(CH3)3)*": "Al to 2 Al and 2 Ir; H to 1 Ir (×2); H to 1 Al; Al to a spectator's F", "H*": "H to 1 Ir"}, "along_the_path": {"before": {"eV_against_the_top_on_the_structures_mesh": -0.2, "parting_Al1–H16_Å": 1.8, "bonded": "Al to 2 Al and 2 Ir; H to 1 Ir (×2); H to 1 Al; Al to a spectator's F"}, "top": {"eV_against_the_top_on_the_structures_mesh": 0.0, "parting_Al1–H16_Å": 2.38, "bonded": "Al to 2 Al and 2 Ir; H to 1 Ir (×2); H to 1 Al; Al to a spectator's F"}, "after": {"eV_against_the_top_on_the_structures_mesh": -1.49, "parting_Al1–H16_Å": 4.91, "bonded": "Al to 2 Al and 2 Ir; H to 1 Ir (×3); Al to a spectator's F"}}, "at_the_top": {"bonds_to_the_slab_Å": {"Al1–Ir(s)": [2.5, 2.53], "Al1–Al(s)": [2.8, 2.81], "H15–Ir(s)": [1.65], "H16–Al(s)": [1.64], "H17–Ir(s)": [1.62]}, "own_bonds_Å": {"Al1–N6": 1.98, "C2–N6": 1.5, "N6–C7": 1.5, "N6–C11": 1.5, "Al1–H15": 1.96}, "bader_charge_e": 1.28, "bader_charges_e": {"Al1": 2.25, "C2": 0.26, "N6": -1.17, "C7": 0.23, "C11": 0.25}, "work_function_eV": {"the_layer_alone": 6.72, "with_it": 5.0}, "wavenumbers_cm-1": "536i 81 96 103 177 183 229 259 276 320 322 350 407 413 421 442 504 568 670 756 793 796 946 956 1042 1095 1096 1214 1220 1238 1396 1401 1432 1438 1440 1451 1462 1467 1479 1676 1957 2056 2942 2951 2957 3025 3038 3041 3053 3074 3078", "to_the_nearest_spectators_Å": ["Al1–F(l) 1.83", "H12–F(l) 2.18", "H8–F(l) 2.28"]}}, "doubts": ["Some of these results are doubtful; see the notes after them."], "notes_on_the_results": {"doubts": ["AlH3(N(CH3)3)*, with the layer, moves an atom of the slab by about 1.52 Å, so it doesn't simply lie on the face as that was cut.", "On PET-MAD 29 of 112 starts of AlH3(N(CH3)3)* broke up, so it may split where it reaches the slab, as most of those starts put it in a ready hole in the layer. Its state is only the lowest that stayed whole.", "H*, with the layer, moves an atom of the slab by about 1.77 Å, so it doesn't simply lie on the face as that was cut.", "The top, with the layer, moves an atom of the slab by about 1.47 Å, so it doesn't simply lie on the face as that was cut."]}, "run_times": ["a search for a fragment's layers with the learned potential PET-MAD (84 atoms): 1,885 s on 16 vCPUs (AMD EPYC).", "anneals by molecular dynamics, and relaxations with a learned potential, and not DFT (74 atoms): 93 s on one shared H100.", "relaxations with a learned potential, and not DFT (74 atoms): 2 s on one shared H100.", "rev-vdW-DF2 relaxation of a slab in our DFT code, 5 runs (74 atoms): 43 to 170 s each on 16 vCPUs (AMD EPYC, Intel Xeon).", "rev-vdW-DF2 single point on a slab in our DFT code, with a search for lower electronic states, 4 runs (74 to 91 atoms): 24 to 481 s each on 16 vCPUs (AMD EPYC, Intel Xeon).", "a search for a fragment's poses with the learned potential PET-MAD (81 atoms): 1,036 s on 16 vCPUs (Intel Xeon).", "a search for a step's saddles with the learned potential PET-MAD, 2 runs (81 to 91 atoms): 517 to 1,409 s each on 16 vCPUs (Intel Xeon).", "a search for a fragment's poses among spectators with the learned potential PET-MAD (91 atoms): 1,530 s on 16 vCPUs (AMD EPYC).", "rev-vdW-DF2 search for a saddle and its ends in our DFT code, with the learned potential PET-MAD choosing the steps, 4 runs (91 atoms): 182 to 1,399 s each on 16 vCPUs (AMD EPYC, Intel Xeon).", "r²SCAN+rVV10 single point on a slab in our DFT code, with a search for lower electronic states, 2 runs (74 to 91 atoms): 118 to 142 s each on 16 vCPUs (AMD EPYC).", "optB88-vdW single point on a slab in our DFT code, with a search for lower electronic states, 2 runs (74 to 91 atoms): 34 to 63 s each on 16 vCPUs (AMD EPYC, Intel Xeon).", "RPBE single point on a slab in our DFT code, with a search for lower electronic states, 2 runs (74 to 91 atoms): 28 to 73 s each on 16 vCPUs (AMD EPYC, Intel Xeon).", "rev-vdW-DF2 force constants of an adsorbate by finite differences in our DFT code, 3 runs (91 atoms): 518 to 865 s each on 16 vCPUs (Intel Xeon)."]}